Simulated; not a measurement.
{"formula": "ZrPd2Au", "space_group": "Pmmn", "property": "plasma frequency and Fermi velocity", "method": {"name": "r²SCAN", "program": "The DFT code and BoltzTraP2 26.3.1", "known_error": "In our tests on 28 metals, its plasma frequencies missed the measured ones by 13% in the median and were mostly too high, most of all in the magnets Fe and FeSn, at 1.7 and 2.6 times the measured."}, "notes": ["BoltzTraP2 interpolated the bands from 270 irreducible k-points. The sums over the Fermi surface are at 300 K, without spin–orbit coupling. The plasma frequency is Drude's, unscreened. All electrons are taken to have one mean free path λ, which isn't calculated. Correlations that make electrons heavier are left out."], "structure": {"origin_choice": 2, "cell": {"a": 4.738, "b": 5.711, "c": 4.959}, "sites": [["Zr", "2a", 0.25, 0.25, 0.164], ["Pd", "4e", 0.25, 0.5003, 0.6681], ["Au", "2b", 0.25, 0.75, 0.175]], "relaxed_in": "r²SCAN", "starting_structure": "a calculated one from the Alexandria database"}, "values": {"plasma_frequency_eV": 4.54, "rms_fermi_velocity_1e5_m_per_s": 5.87, "resistivity_times_mean_free_path_1e-16_ohm_m2": 14.6, "lowest_plasma_frequency_eV": 3.66, "highest_plasma_frequency_eV": 4.96, "resistivity_times_mean_free_path_along_best_axis_1e-16_ohm_m2": 12.1, "resistivity_times_mean_free_path_along_worst_axis_1e-16_ohm_m2": 22.1}, "ground_state": {"method": "r²SCAN", "program": "dft", "energy_above_hull_meV_per_atom": 14, "magnetic_order": "none"}, "notes_on_the_results": {"notes": ["The plasma frequency is 4.96 eV along b, 4.88 along a and 3.66 along c, with a root mean square of 4.54. On their own k-mesh, these sums have 0.38 states per eV and atom at the Fermi level.", "The resistivity times λ is 12.1 × 10⁻¹⁶ Ω m² along b, 12.8 along a and 22.1 along c, with a harmonic mean of 14.6."]}, "run_times": {"this_property": ["r²SCAN single point with band energies (8 atoms, 336 k-points, bands at 108 k-points): 20 s on 4 vCPUs (AMD EPYC).", "r²SCAN single point with band energies, 2 runs (8 atoms, 336 k-points): 17 s (bands at 320 k-points) and 25 s (bands at 270 k-points) on 16 vCPUs.", "BoltzTraP2, band interpolation and Boltzmann transport, 2 runs (8 atoms, 5 bands): 5 s (270 irreducible k-points) and 6 s (108 irreducible k-points) on 4 vCPUs (Intel Xeon).", "Together these used 13 vCPU-minutes."]}}